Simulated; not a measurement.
{"formula": "In2SbAs", "space_group": "R3m", "property": "orbital make-up of the electronic states", "method": {"name": "r²SCAN+rVV10, with Löwdin's projections of the states", "program": "our DFT code", "known_error": "In our tests on 61 crystals, our DFT code and VASP agreed within 0.05 eV on a centre and 1 point on a share nine times in ten, but another choice of orbitals often changes a share by 10 to 60% of itself, and typically moves a centre by 0.1 eV, or by 0.3 for an early metal's d and 0.7 for a metal's p."}, "notes": ["Our DFT code projects the states on free atoms' orbitals, made orthogonal by Löwdin's method, and our own script averages over energy, so counts and shares are approximate.", "A shell's centre is the mean energy of the middle 80% of its filled states, over all its element's atoms, and its marks are the means around their 10% and 90% points. Its count includes its share of the bonds, so a formally empty shell has one too.", "Energies are from the Fermi level, and states are counted down to −17 eV. A shell may have gaps between its marks, so its centre is a mean and needn't be a level. Weight in a distant band can pull a mark far out, and the centre too.", "Densities of states are of both spins, and are converged to about 5%, except beside narrow peaks and in dips. Those at the Fermi level are averaged over about 0.1 eV, so beside a steep edge they take in its tail.", "The rest of the states lies in shells that aren't named, such as most elements' outer s, or in no orbital, as between the atoms.", "These states are calculated without spin–orbit coupling, which would split In 5p and Sb 5p."], "caution": "The crystal's structure or ground state is in some doubt; see the notes after the results.", "structure": {"cell": {"a": 4.457, "c": 21.871}, "sites": [["In", "3a", 0, 0, 0], ["In", "3a", 0, 0, 0.4904], ["Sb", "3a", 0, 0, 0.6194], ["As", "3a", 0, 0, 0.1205]], "relaxed_in": "r²SCAN+rVV10", "starting_structure": "a calculated one from the Materials Project"}, "values": {"filled_shells": {"In 5s": {"electrons_per_atom": 1.1, "centre_eV": -6.06, "lower_mark_eV": -10.7, "upper_mark_eV": -3.4}, "In 5p": {"electrons_per_atom": 1.8, "centre_eV": null, "lower_mark_eV": null, "upper_mark_eV": -1.3}, "Sb 5s": {"electrons_per_atom": 1.4, "centre_eV": -9.35, "lower_mark_eV": -10.7, "upper_mark_eV": -5.7}, "Sb 5p": {"electrons_per_atom": 3.6, "centre_eV": -2.56, "lower_mark_eV": -5.7, "upper_mark_eV": -0.8}, "As 4s": {"electrons_per_atom": 1.5, "centre_eV": -11.02, "lower_mark_eV": -12.3, "upper_mark_eV": -7.7}, "As 4p": {"electrons_per_atom": 3.7, "centre_eV": -2.95, "lower_mark_eV": -5.8, "upper_mark_eV": -1.3}}, "states_at_the_fermi_level_per_eV_per_atom": 0.011, "mean_states_per_eV_per_atom_in_ranges_from_the_fermi_level": {"−1.5 to 0 eV": 0.35, "−0.3 to 0 eV": 0.063, "0 to 0.3 eV": 0.006, "0 to 1.5 eV": 0.093}, "shares_at_the_fermi_level_percent": {"Sb 5p": 66, "As 4p": 16, "In 5p": 14, "In 5s": 1, "As 4s": 1, "the rest": 2}, "states_at_the_fermi_level_per_eV_per_atom_of_its_element": {"In 5s": 0.0, "In 5p": 0.003, "Sb 5s": 0.0, "Sb 5p": 0.029, "As 4s": 0.0, "As 4p": 0.007}}, "ground_state": {"method": "r²SCAN+rVV10", "program": "our DFT code", "energy_above_hull_meV_per_atom": 27, "magnetic_order": "none"}, "notes_on_the_results": {"notes": ["Part of In 5p lies far down, among the s bands, which pull its lower mark down to −10.5 eV, and can pull its centre too, which comes out at −3.95 eV, so neither is given as a value.", "Within 1.5 eV of the Fermi level the density of states, per eV and atom and averaged over about 0.1 eV, is highest (0.81) at the lower end of that range. Within 1.5 eV of the Fermi level it is lowest (0.005) at +0.10 eV.", "The remaining notes are on the crystal's structure and ground state.", "Another structure of this formula, one from Alexandria in space group I-42d, lies 18 meV per atom below the crystal.", "The ground state's bands, in r²SCAN+rVV10, touch or overlap only slightly, and that functional can close a real gap."]}, "run_times": {"this_property": ["Our DFT code, r²SCAN+rVV10 single point with density of states (4 atoms, 9×9×9 k-mesh, 17×17×17 k-mesh for the density of states): 21 s on 16 vCPUs (AMD EPYC)."]}}